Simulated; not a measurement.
{"material": "amorphous Lu₀.₇Mg₀.₃O₁.₃₅ on 4H-SiC", "family": "amorphous insulators on GaN and silicon carbide", "design": {"channel": "4H-SiC", "host": "Lu", "guest": "Mg", "share": 0.3, "nitrogen": 0}, "what": "one periodic stack of partly crystallised Lu₀.₇Mg₀.₃O₁.₃₅ and 4H-SiC(0001), with two interfaces", "formula": "Lu30Mg13C120H24O70Si120", "method": "Quenched from the melt with the learned potential PET-MAD, and partly relaxed in r²SCAN with the channel's inner planes held. The barriers use this stack's line-up, HSE06 edges for the channel, and dielectric-dependent PBE0 edges for the vibrating glass. The channel is two mirrored halves, whose backs are capped with hydrogen and face each other across a gap.", "check_against_measurements": {"summary": "Barriers for holes were compared with 18 photoemission values from three groups, mostly of simple oxides on GaN. A change of insulator within one group's values was 0.63 eV off, against 1.03 eV for predicting no change, but among the metal oxides alone it was hardly better than predicting no change. Barriers for electrons failed the same check (1.6 eV off, no better than no change), and oxynitrides, the interface's own dipole and the other properties are unchecked.", "properties": {"barrier for holes": {"bar": "missed, with an error in a change of 0.63 eV, where 0.5 was allowed and predicting no change gives 1.03", "least_change_taken_as_resolved": "0.65 eV"}}, "failed": {"barrier for electrons": "an error in a change of 1.63 eV, against a bar of 0.50 and 1.60 for predicting no change"}}, "known_limit": "Against 12 measured cases on GaN and SiC, ten of this method's conduction edges were within about 0.8 eV, as often high as low. MgO's was about 3 eV too low, and that of an oxide of Al and Ti 1.5 eV too high. So a change in the barrier for electrons between insulators was no better than predicting none.", "caveats": ["By our own rule, a cell is partly crystallised if its cations' strongest Bragg peak is over half a perfect crystal's. Glassy ones have 0.15 to 0.4 of it, and some lie between.", "The hybrid's gaps of these glasses can miss those of real films by about 2 eV either way. Silica's is 9.9 eV against a measured 8.9 (Afanas'ev and Stesmans, 2000), and MgO's barriers on GaN are 2.3 eV for holes and 0.1 for electrons, against a measured 1.2 and 2.8 (Supardan and colleagues, 2019)."], "quench_ps": 13.8, "partly_crystallised": true, "strongest_bragg_peak_of_the_cations": 0.503, "barriers_ev": {"electrons": -0.153, "holes": 2.673}, "r2scan_gap_at_one_k_point_ev": 2.181, "largest_force_left_ev_angstrom": 0.081, "structure_from_learned_potential": {"lattice_angstrom": [[9.228, 5.328, 0.0], [-9.228, 5.328, 0.0], [0.0, 0.0, 44.321]], "sites_fractional": [["Si", 1.0, 0.5032, 0.6184], ["Si", 0.1643, 0.8352, 0.6188], ["Si", 0.9974, 0.0009, 0.6182], ["Si", 0.167, 0.3384, 0.618], ["Si", 0.3337, 0.6713, 0.6189], ["Si", 0.3292, 0.1668, 0.6181], ["Si", 0.4996, 0.5024, 0.6195], ["Si", 0.6684, 0.8409, 0.6194], ["Si", 0.5027, 0.0052, 0.6178], ["Si", 0.6693, 0.3362, 0.618], ["Si", 0.831, 0.6691, 0.6195], ["Si", 0.8356, 0.1715, 0.6194], ["C", 0.1668, 0.6696, 0.6045], ["C", 0.3326, 0.0015, 0.6046], ["C", 0.1648, 0.1694, 0.6042], ["C", 0.3348, 0.5045, 0.6048], ["C", 0.5002, 0.8365, 0.6045], ["C", 0.4995, 0.3349, 0.605], ["C", 0.6655, 0.6703, 0.6054], ["C", 0.8334, 0.004, 0.6043], ["C", 0.6687, 0.1703, 0.604], ["C", 0.8338, 0.504, 0.6044], ["C", 0.9981, 0.8341, 0.6044], ["C", 0.0005, 0.3373, 0.6042], ["Si", 0.1667, 0.6671, 0.5617], ["Si", 0.3331, 0.0001, 0.5616], ["Si", 0.1661, 0.1671, 0.5615], ["Si", 0.3338, 0.501, 0.5618], ["Si", 0.5, 0.8336, 0.5617], ["Si", 0.4999, 0.3337, 0.5619], ["Si", 0.6665, 0.6674, 0.5621], ["Si", 0.8332, 0.0006, 0.5617], ["Si", 0.6671, 0.1672, 0.5615], ["Si", 0.8335, 0.5009, 0.5617], ["Si", 0.9994, 0.8331, 0.5617], ["Si", 0.9998, 0.3338, 0.5616], ["C", 0.1667, 0.5, 0.5474], ["C", 0.3333, 0.8333, 0.5474], ["C", 0.1667, 1.0, 0.5474], ["C", 0.3333, 0.3333, 0.5474], ["C", 0.5, 0.6667, 0.5474], ["C", 0.5, 0.1667, 0.5474], ["C", 0.6667, 0.5, 0.5474], ["C", 0.8333, 0.8333, 0.5474], ["C", 0.6667, 1.0, 0.5474], ["C", 0.8333, 0.3333, 0.5474], ["C", 0.0, 0.6667, 0.5474], ["C", 0.0, 0.1667, 0.5474], ["Si", 0.1667, 0.5, 0.5047], ["Si", 0.3333, 0.8333, 0.5047], ["Si", 0.1667, 1.0, 0.5047], ["Si", 0.3333, 0.3333, 0.5047], ["Si", 0.5, 0.6667, 0.5047], ["Si", 0.5, 0.1667, 0.5047], ["Si", 0.6667, 0.5, 0.5047], ["Si", 0.8333, 0.8333, 0.5047], ["Si", 0.6667, 1.0, 0.5047], ["Si", 0.8333, 0.3333, 0.5047], ["Si", 0.0, 0.6667, 0.5047], ["Si", 0.0, 0.1667, 0.5047], ["C", 0.1667, 0.6667, 0.4905], ["C", 0.3333, 0.0, 0.4905], ["C", 0.1667, 0.1667, 0.4905], ["C", 0.3333, 0.5, 0.4905], ["C", 0.5, 0.8333, 0.4905], ["C", 0.5, 0.3333, 0.4905], ["C", 0.6667, 0.6667, 0.4905], ["C", 0.8333, 0.0, 0.4905], ["C", 0.6667, 0.1667, 0.4905], ["C", 0.8333, 0.5, 0.4905], ["C", 0.0, 0.8333, 0.4905], ["C", 0.0, 0.3333, 0.4905], ["Si", 0.1667, 0.6667, 0.4479], ["Si", 0.3333, 0.0, 0.4479], ["Si", 0.1667, 0.1667, 0.4479], ["Si", 0.3333, 0.5, 0.4479], ["Si", 0.5, 0.8333, 0.4479], ["Si", 0.5, 0.3333, 0.4479], ["Si", 0.6667, 0.6667, 0.4479], ["Si", 0.8333, 0.0, 0.4479], ["Si", 0.6667, 0.1667, 0.4479], ["Si", 0.8333, 0.5, 0.4479], ["Si", 0.0, 0.8333, 0.4479], ["Si", 0.0, 0.3333, 0.4479], ["C", 1.0, 0.5, 0.4338], ["C", 0.1667, 0.8333, 0.4338], ["C", 0.0, 0.0, 0.4338], ["C", 0.1667, 0.3333, 0.4338], ["C", 0.3333, 0.6667, 0.4338], ["C", 0.3333, 0.1667, 0.4338], ["C", 0.5, 0.5, 0.4338], ["C", 0.6667, 0.8333, 0.4338], ["C", 0.5, 1.0, 0.4338], ["C", 0.6667, 0.3333, 0.4338], ["C", 0.8333, 0.6667, 0.4338], ["C", 0.8333, 0.1667, 0.4338], ["Si", 1.0, 0.5, 0.3911], ["Si", 0.1667, 0.8333, 0.3911], ["Si", 0.0, 0.0, 0.3911], ["Si", 0.1667, 0.3333, 0.3911], ["Si", 0.3333, 0.6667, 0.3911], ["Si", 0.3333, 0.1667, 0.3911], ["Si", 0.5, 0.5, 0.3911], ["Si", 0.6667, 0.8333, 0.3911], ["Si", 0.5, 1.0, 0.3911], ["Si", 0.6667, 0.3333, 0.3911], ["Si", 0.8333, 0.6667, 0.3911], ["Si", 0.8333, 0.1667, 0.3911], ["C", 0.1667, 0.6667, 0.3768], ["C", 0.3333, 0.0, 0.3768], ["C", 0.1667, 0.1667, 0.3768], ["C", 0.3333, 0.5, 0.3768], ["C", 0.5, 0.8333, 0.3768], ["C", 0.5, 0.3333, 0.3768], ["C", 0.6667, 0.6667, 0.3768], ["C", 0.8333, 0.0, 0.3768], ["C", 0.6667, 0.1667, 0.3768], ["C", 0.8333, 0.5, 0.3768], ["C", 0.0, 0.8333, 0.3768], ["C", 0.0, 0.3333, 0.3768], ["H", 0.1667, 0.6667, 0.3527], ["H", 0.3333, 0.0, 0.3527], ["H", 0.1667, 0.1667, 0.3527], ["H", 0.3333, 0.5, 0.3527], ["H", 0.5, 0.8333, 0.3527], ["H", 0.5, 0.3333, 0.3527], ["H", 0.6667, 0.6667, 0.3527], ["H", 0.8333, 0.0, 0.3527], ["H", 0.6667, 0.1667, 0.3527], ["H", 0.8333, 0.5, 0.3527], ["H", 0.0, 0.8333, 0.3527], ["H", 0.0, 0.3333, 0.3527], ["Si", 0.0039, 0.508, 0.0016], ["Si", 0.1681, 0.8365, 0.9985], ["Si", 0.0034, 0.0026, 0.9975], ["Si", 0.1668, 0.3408, 0.999], ["Si", 0.3379, 0.6718, 0.0001], ["Si", 0.3335, 0.1685, 0.0012], ["Si", 0.5003, 0.4993, 0.9989], ["Si", 0.6694, 0.8342, 1.0], ["Si", 0.502, 0.006, 0.0016], ["Si", 0.6736, 0.3373, 0.0013], ["Si", 0.8367, 0.669, 0.0008], ["Si", 0.8322, 0.1648, 0.0015], ["C", 0.1716, 0.6728, 0.0143], ["C", 0.3328, 0.0013, 0.0144], ["C", 0.1662, 0.1708, 0.0131], ["C", 0.3359, 0.5031, 0.0137], ["C", 0.5044, 0.8381, 0.014], ["C", 0.5027, 0.335, 0.0139], ["C", 0.6666, 0.6663, 0.0136], ["C", 0.8366, 0.9995, 0.0137], ["C", 0.6687, 0.1689, 0.0155], ["C", 0.8364, 0.5041, 0.0155], ["C", 0.003, 0.8377, 0.0136], ["C", 0.9995, 0.3362, 0.014], ["Si", 0.1677, 0.6682, 0.0568], ["Si", 0.3326, 0.9997, 0.057], ["Si", 0.166, 0.1672, 0.0563], ["Si", 0.3338, 0.5003, 0.0565], ["Si", 0.5008, 0.834, 0.0568], ["Si", 0.5004, 0.3339, 0.0568], ["Si", 0.6663, 0.6664, 0.0566], ["Si", 0.8342, 0.9995, 0.0567], ["Si", 0.667, 0.167, 0.0575], ["Si", 0.8338, 0.5007, 0.0575], ["Si", 0.0008, 0.8346, 0.0564], ["Si", 0.0001, 0.3339, 0.0568], ["C", 0.1667, 0.5, 0.0709], ["C", 0.3333, 0.8333, 0.0709], ["C", 0.1667, 1.0, 0.0709], ["C", 0.3333, 0.3333, 0.0709], ["C", 0.5, 0.6667, 0.0709], ["C", 0.5, 0.1667, 0.0709], ["C", 0.6667, 0.5, 0.0709], ["C", 0.8333, 0.8333, 0.0709], ["C", 0.6667, 1.0, 0.0709], ["C", 0.8333, 0.3333, 0.0709], ["C", 0.0, 0.6667, 0.0709], ["C", 0.0, 0.1667, 0.0709], ["Si", 0.1667, 0.5, 0.1136], ["Si", 0.3333, 0.8333, 0.1136], ["Si", 0.1667, 1.0, 0.1136], ["Si", 0.3333, 0.3333, 0.1136], ["Si", 0.5, 0.6667, 0.1136], ["Si", 0.5, 0.1667, 0.1136], ["Si", 0.6667, 0.5, 0.1136], ["Si", 0.8333, 0.8333, 0.1136], ["Si", 0.6667, 1.0, 0.1136], ["Si", 0.8333, 0.3333, 0.1136], ["Si", 0.0, 0.6667, 0.1136], ["Si", 0.0, 0.1667, 0.1136], ["C", 0.1667, 0.6667, 0.1278], ["C", 0.3333, 0.0, 0.1278], ["C", 0.1667, 0.1667, 0.1278], ["C", 0.3333, 0.5, 0.1278], ["C", 0.5, 0.8333, 0.1278], ["C", 0.5, 0.3333, 0.1278], ["C", 0.6667, 0.6667, 0.1278], ["C", 0.8333, 0.0, 0.1278], ["C", 0.6667, 0.1667, 0.1278], ["C", 0.8333, 0.5, 0.1278], ["C", 0.0, 0.8333, 0.1278], ["C", 0.0, 0.3333, 0.1278], ["Si", 0.1667, 0.6667, 0.1704], ["Si", 0.3333, 0.0, 0.1704], ["Si", 0.1667, 0.1667, 0.1704], ["Si", 0.3333, 0.5, 0.1704], ["Si", 0.5, 0.8333, 0.1704], ["Si", 0.5, 0.3333, 0.1704], ["Si", 0.6667, 0.6667, 0.1704], ["Si", 0.8333, 0.0, 0.1704], ["Si", 0.6667, 0.1667, 0.1704], ["Si", 0.8333, 0.5, 0.1704], ["Si", 0.0, 0.8333, 0.1704], ["Si", 0.0, 0.3333, 0.1704], ["C", 1.0, 0.5, 0.1845], ["C", 0.1667, 0.8333, 0.1845], ["C", 0.0, 0.0, 0.1845], ["C", 0.1667, 0.3333, 0.1845], ["C", 0.3333, 0.6667, 0.1845], ["C", 0.3333, 0.1667, 0.1845], ["C", 0.5, 0.5, 0.1845], ["C", 0.6667, 0.8333, 0.1845], ["C", 0.5, 1.0, 0.1845], ["C", 0.6667, 0.3333, 0.1845], ["C", 0.8333, 0.6667, 0.1845], ["C", 0.8333, 0.1667, 0.1845], ["Si", 1.0, 0.5, 0.2272], ["Si", 0.1667, 0.8333, 0.2272], ["Si", 0.0, 0.0, 0.2272], ["Si", 0.1667, 0.3333, 0.2272], ["Si", 0.3333, 0.6667, 0.2272], ["Si", 0.3333, 0.1667, 0.2272], ["Si", 0.5, 0.5, 0.2272], ["Si", 0.6667, 0.8333, 0.2272], ["Si", 0.5, 1.0, 0.2272], ["Si", 0.6667, 0.3333, 0.2272], ["Si", 0.8333, 0.6667, 0.2272], ["Si", 0.8333, 0.1667, 0.2272], ["C", 0.1667, 0.6667, 0.2415], ["C", 0.3333, 0.0, 0.2415], ["C", 0.1667, 0.1667, 0.2415], ["C", 0.3333, 0.5, 0.2415], ["C", 0.5, 0.8333, 0.2415], ["C", 0.5, 0.3333, 0.2415], ["C", 0.6667, 0.6667, 0.2415], ["C", 0.8333, 0.0, 0.2415], ["C", 0.6667, 0.1667, 0.2415], ["C", 0.8333, 0.5, 0.2415], ["C", 0.0, 0.8333, 0.2415], ["C", 0.0, 0.3333, 0.2415], ["H", 0.1667, 0.6667, 0.2656], ["H", 0.3333, 0.0, 0.2656], ["H", 0.1667, 0.1667, 0.2656], ["H", 0.3333, 0.5, 0.2656], ["H", 0.5, 0.8333, 0.2656], ["H", 0.5, 0.3333, 0.2656], ["H", 0.6667, 0.6667, 0.2656], ["H", 0.8333, 0.0, 0.2656], ["H", 0.6667, 0.1667, 0.2656], ["H", 0.8333, 0.5, 0.2656], ["H", 0.0, 0.8333, 0.2656], ["H", 0.0, 0.3333, 0.2656], ["O", 0.518, 0.1398, 0.7091], ["O", 0.6753, 0.5094, 0.7797], ["Lu", 0.1552, 0.8954, 0.8077], ["Lu", 0.7943, 0.6638, 0.7451], ["O", 0.0402, 0.4643, 0.7905], ["Lu", 0.074, 0.3594, 0.879], ["Mg", 0.8518, 0.0214, 0.9372], ["O", 0.7702, 0.5867, 0.8386], ["O", 0.5291, 0.2948, 0.8613], ["O", 0.0562, 0.7003, 0.8396], ["O", 0.5099, 0.8321, 0.7066], ["Lu", 0.6623, 0.2417, 0.7483], ["O", 0.7168, 0.049, 0.8339], ["O", 0.0026, 0.5054, 0.6557], ["O", 0.9502, 0.6896, 0.7113], ["O", 0.3485, 0.6832, 0.9635], ["O", 0.9977, 0.9953, 0.6549], ["O", 0.6442, 0.4926, 0.7127], ["O", 0.6912, 0.9012, 0.9054], ["Lu", 0.8912, 0.5435, 0.8043], ["O", 0.764, 0.8135, 0.7799], ["O", 0.8412, 0.6661, 0.9641], ["O", 0.3777, 0.7075, 0.9031], ["O", 0.7148, 0.0763, 0.7409], ["O", 0.0745, 0.5318, 0.9062], ["Lu", 0.5998, 0.6813, 0.6885], ["O", 0.8654, 0.3415, 0.8575], ["Lu", 0.0336, 0.3591, 0.7449], ["Lu", 0.3506, 0.071, 0.8702], ["Lu", 0.2256, 0.7272, 0.8736], ["O", 0.1483, 0.0303, 0.7717], ["O", 0.3025, 0.1305, 0.8263], ["O", 0.1621, 0.836, 0.6561], ["Lu", 0.4416, 0.4162, 0.7515], ["Mg", 0.0847, 0.6812, 0.7375], ["O", 0.9449, 0.1218, 0.7875], ["O", 0.15, 0.8851, 0.8937], ["Mg", 0.9962, 0.8379, 0.6794], ["Lu", 0.2653, 0.522, 0.8053], ["Lu", 0.9657, 0.0115, 0.7447], ["O", 0.8619, 0.4022, 0.7297], ["O", 0.1614, 0.8397, 0.9612], ["Mg", 0.0027, 0.6724, 0.9378], ["Lu", 0.9436, 0.7815, 0.8653], ["O", 0.4999, 0.4997, 0.6569], ["Lu", 0.886, 0.3382, 0.9382], ["Lu", 0.3403, 0.8574, 0.6827], ["O", 0.7129, 0.2858, 0.9088], ["O", 0.4921, 0.0212, 0.9005], ["Lu", 0.6808, 0.6531, 0.9336], ["Mg", 0.5241, 0.6968, 0.8755], ["Lu", 0.518, 0.1861, 0.9352], ["Mg", 0.8252, 0.9396, 0.8164], ["Mg", 0.3502, 0.6942, 0.7362], ["Mg", 0.4085, 0.3725, 0.8817], ["Lu", 0.4975, 0.3079, 0.6822], ["Lu", 0.3013, 0.0614, 0.7351], ["Lu", 0.5, 0.8589, 0.8222], ["O", 0.3323, 0.2704, 0.7149], ["Lu", 0.5266, 0.3073, 0.8115], ["O", 0.0086, 0.5235, 0.9648], ["Lu", 0.842, 0.4973, 0.6863], ["O", 0.6401, 0.776, 0.8378], ["O", 0.6736, 0.8327, 0.9623], ["O", 0.7796, 0.8348, 0.7194], ["Mg", 0.1756, 0.0007, 0.9358], ["O", 0.33, 0.1665, 0.9641], ["O", 0.0076, 0.0053, 0.9595], ["O", 0.8564, 0.6439, 0.9055], ["O", 0.3185, 0.1655, 0.6551], ["O", 0.1018, 0.9893, 0.7113], ["O", 0.0074, 0.1896, 0.7175], ["Lu", 0.8839, 0.253, 0.8146], ["O", 0.7267, 0.3009, 0.7972], ["O", 0.509, 0.0084, 0.655], ["O", 0.278, 0.8447, 0.7308], ["O", 0.5731, 0.5547, 0.8928], ["O", 0.4984, 0.4906, 0.9612], ["O", 0.5014, 0.0181, 0.9646], ["O", 0.8242, 0.1524, 0.9647], ["O", 0.1695, 0.3487, 0.655], ["O", 0.6897, 0.3355, 0.9647], ["O", 0.421, 0.7518, 0.7803], ["O", 0.9989, 0.7174, 0.7744], ["Mg", 0.3081, 0.3204, 0.9402], ["O", 0.4958, 0.6228, 0.7353], ["Lu", 0.1669, 0.1954, 0.8034], ["Lu", 0.6272, 0.8535, 0.7505], ["O", 0.3445, 0.6562, 0.8448], ["O", 0.2611, 0.3991, 0.9032], ["O", 0.3384, 0.1921, 0.9092], ["O", 0.9179, 0.1899, 0.9065], ["O", 0.4334, 0.4502, 0.8093], ["Lu", 0.5059, 0.8624, 0.9342], ["Lu", 0.7163, 0.1088, 0.8813], ["Lu", 0.1412, 0.1727, 0.6833], ["O", 0.669, 0.8535, 0.6564], ["O", 0.3258, 0.6738, 0.6566], ["O", 0.6777, 0.342, 0.6551], ["O", 0.8294, 0.6698, 0.6568], ["O", 0.3439, 0.9096, 0.8394], ["O", 0.2263, 0.3671, 0.7682], ["Lu", 0.7418, 0.4481, 0.8764], ["O", 0.4572, 0.2204, 0.7671], ["Mg", 0.6418, 0.6303, 0.8109], ["O", 0.1196, 0.3264, 0.8339], ["Lu", 0.682, 0.0452, 0.6877], ["Mg", 0.2428, 0.5433, 0.9315], ["Mg", 0.1626, 0.5032, 0.6758], ["O", 0.1651, 0.5525, 0.7193], ["O", 0.835, 0.1739, 0.6559], ["O", 0.1702, 0.3589, 0.9622], ["O", 0.0048, 0.9445, 0.8314]]}, "structure_after_r2scan": {"lattice_angstrom": [[9.228, 5.328, 0.0], [-9.228, 5.328, 0.0], [0.0, 0.0, 44.321]], "sites_fractional": [["Si", 0.9987, 0.5, 0.6178], ["Si", 0.1662, 0.8327, 0.6192], ["Si", 0.9958, 0.9965, 0.6177], ["Si", 0.166, 0.3357, 0.6179], ["Si", 0.3342, 0.6695, 0.619], ["Si", 0.3274, 0.1632, 0.6177], ["Si", 0.4975, 0.4972, 0.6189], ["Si", 0.668, 0.8346, 0.6189], ["Si", 0.5077, 0.0033, 0.6181], ["Si", 0.6664, 0.3319, 0.6175], ["Si", 0.8308, 0.6647, 0.6189], ["Si", 0.8357, 0.1685, 0.6186], ["C", 0.1667, 0.6671, 0.6045], ["C", 0.3349, 0.9992, 0.6051], ["C", 0.1631, 0.1664, 0.604], ["C", 0.3339, 0.5019, 0.6047], ["C", 0.501, 0.8334, 0.6045], ["C", 0.4975, 0.331, 0.6044], ["C", 0.6649, 0.6657, 0.605], ["C", 0.8321, 0.9999, 0.604], ["C", 0.6696, 0.1686, 0.6036], ["C", 0.8323, 0.4998, 0.6041], ["C", 0.9992, 0.8312, 0.6044], ["C", 0.0003, 0.3348, 0.6039], ["Si", 0.1667, 0.6668, 0.5618], ["Si", 0.3337, 0.9996, 0.5619], ["Si", 0.1657, 0.1667, 0.5615], ["Si", 0.3335, 0.5007, 0.5618], ["Si", 0.5001, 0.833, 0.5618], ["Si", 0.4994, 0.3328, 0.5617], ["Si", 0.6663, 0.6666, 0.562], ["Si", 0.8328, 0.9999, 0.5616], ["Si", 0.6672, 0.1669, 0.5614], ["Si", 0.8333, 0.5001, 0.5616], ["Si", 0.9998, 0.8325, 0.5618], ["Si", 0.9999, 0.3334, 0.5615], ["C", 0.1667, 0.5, 0.5474], ["C", 0.3333, 0.8333, 0.5474], ["C", 0.1667, 1.0, 0.5474], ["C", 0.3333, 0.3333, 0.5474], ["C", 0.5, 0.6667, 0.5474], ["C", 0.5, 0.1667, 0.5474], ["C", 0.6667, 0.5, 0.5474], ["C", 0.8333, 0.8333, 0.5474], ["C", 0.6667, 1.0, 0.5474], ["C", 0.8333, 0.3333, 0.5474], ["C", 0.0, 0.6667, 0.5474], ["C", 0.0, 0.1667, 0.5474], ["Si", 0.1667, 0.5, 0.5047], ["Si", 0.3333, 0.8333, 0.5047], ["Si", 0.1667, 1.0, 0.5047], ["Si", 0.3333, 0.3333, 0.5047], ["Si", 0.5, 0.6667, 0.5047], ["Si", 0.5, 0.1667, 0.5047], ["Si", 0.6667, 0.5, 0.5047], ["Si", 0.8333, 0.8333, 0.5047], ["Si", 0.6667, 1.0, 0.5047], ["Si", 0.8333, 0.3333, 0.5047], ["Si", 0.0, 0.6667, 0.5047], ["Si", 0.0, 0.1667, 0.5047], ["C", 0.1667, 0.6667, 0.4905], ["C", 0.3333, 0.0, 0.4905], ["C", 0.1667, 0.1667, 0.4905], ["C", 0.3333, 0.5, 0.4905], ["C", 0.5, 0.8333, 0.4905], ["C", 0.5, 0.3333, 0.4905], ["C", 0.6667, 0.6667, 0.4905], ["C", 0.8333, 0.0, 0.4905], ["C", 0.6667, 0.1667, 0.4905], ["C", 0.8333, 0.5, 0.4905], ["C", 0.0, 0.8333, 0.4905], ["C", 0.0, 0.3333, 0.4905], ["Si", 0.1667, 0.6667, 0.4479], ["Si", 0.3333, 0.0, 0.4479], ["Si", 0.1667, 0.1667, 0.4479], ["Si", 0.3333, 0.5, 0.4479], ["Si", 0.5, 0.8333, 0.4479], ["Si", 0.5, 0.3333, 0.4479], ["Si", 0.6667, 0.6667, 0.4479], ["Si", 0.8333, 0.0, 0.4479], ["Si", 0.6667, 0.1667, 0.4479], ["Si", 0.8333, 0.5, 0.4479], ["Si", 0.0, 0.8333, 0.4479], ["Si", 0.0, 0.3333, 0.4479], ["C", 1.0, 0.5, 0.4338], ["C", 0.1667, 0.8333, 0.4338], ["C", 0.0, 0.0, 0.4338], ["C", 0.1667, 0.3333, 0.4338], ["C", 0.3333, 0.6667, 0.4338], ["C", 0.3333, 0.1667, 0.4338], ["C", 0.5, 0.5, 0.4338], ["C", 0.6667, 0.8333, 0.4338], ["C", 0.5, 1.0, 0.4338], ["C", 0.6667, 0.3333, 0.4338], ["C", 0.8333, 0.6667, 0.4338], ["C", 0.8333, 0.1667, 0.4338], ["Si", 1.0, 0.5, 0.3911], ["Si", 0.1667, 0.8333, 0.3911], ["Si", 0.0, 0.0, 0.3911], ["Si", 0.1667, 0.3333, 0.3911], ["Si", 0.3333, 0.6667, 0.3911], ["Si", 0.3333, 0.1667, 0.3911], ["Si", 0.5, 0.5, 0.3911], ["Si", 0.6667, 0.8333, 0.3911], ["Si", 0.5, 1.0, 0.3911], ["Si", 0.6667, 0.3333, 0.3911], ["Si", 0.8333, 0.6667, 0.3911], ["Si", 0.8333, 0.1667, 0.3911], ["C", 0.1667, 0.6667, 0.3768], ["C", 0.3333, 0.0, 0.3768], ["C", 0.1667, 0.1667, 0.3768], ["C", 0.3333, 0.5, 0.3768], ["C", 0.5, 0.8333, 0.3768], ["C", 0.5, 0.3333, 0.3768], ["C", 0.6667, 0.6667, 0.3768], ["C", 0.8333, 0.0, 0.3768], ["C", 0.6667, 0.1667, 0.3768], ["C", 0.8333, 0.5, 0.3768], ["C", 0.0, 0.8333, 0.3768], ["C", 0.0, 0.3333, 0.3768], ["H", 0.1667, 0.6667, 0.3527], ["H", 0.3333, 0.0, 0.3527], ["H", 0.1667, 0.1667, 0.3527], ["H", 0.3333, 0.5, 0.3527], ["H", 0.5, 0.8333, 0.3527], ["H", 0.5, 0.3333, 0.3527], ["H", 0.6667, 0.6667, 0.3527], ["H", 0.8333, 0.0, 0.3527], ["H", 0.6667, 0.1667, 0.3527], ["H", 0.8333, 0.5, 0.3527], ["H", 0.0, 0.8333, 0.3527], ["H", 0.0, 0.3333, 0.3527], ["Si", 0.0014, 0.5042, 0.0008], ["Si", 0.1658, 0.8329, 0.9986], ["Si", 0.0016, 0.9997, 0.9979], ["Si", 0.165, 0.3371, 0.999], ["Si", 0.3345, 0.6673, 0.9999], ["Si", 0.3327, 0.1659, 0.0014], ["Si", 0.4984, 0.497, 0.9988], ["Si", 0.6668, 0.8308, 0.0001], ["Si", 0.4998, 0.0005, 0.0013], ["Si", 0.6705, 0.3335, 0.0005], ["Si", 0.8338, 0.6668, 0.0004], ["Si", 0.8305, 0.1617, 0.0013], ["C", 0.1688, 0.6689, 0.014], ["C", 0.3316, 0.9984, 0.0142], ["C", 0.1654, 0.1682, 0.0132], ["C", 0.3338, 0.5, 0.0137], ["C", 0.5014, 0.8338, 0.014], ["C", 0.5014, 0.333, 0.0138], ["C", 0.6648, 0.6638, 0.0136], ["C", 0.8347, 0.997, 0.0138], ["C", 0.6665, 0.1657, 0.0151], ["C", 0.8341, 0.5012, 0.0147], ["C", 0.0009, 0.8344, 0.0136], ["C", 0.9979, 0.3335, 0.0137], ["Si", 0.1671, 0.6674, 0.0566], ["Si", 0.3325, 0.9991, 0.0568], ["Si", 0.1658, 0.1668, 0.0563], ["Si", 0.3335, 0.4999, 0.0564], ["Si", 0.5003, 0.8333, 0.0568], ["Si", 0.5004, 0.3336, 0.0566], ["Si", 0.6659, 0.6658, 0.0566], ["Si", 0.8339, 0.999, 0.0566], ["Si", 0.6666, 0.1665, 0.0572], ["Si", 0.8333, 0.5001, 0.057], ["Si", 0.0003, 0.8339, 0.0564], ["Si", 0.9998, 0.3335, 0.0566], ["C", 0.1667, 0.5, 0.0709], ["C", 0.3333, 0.8333, 0.0709], ["C", 0.1667, 1.0, 0.0709], ["C", 0.3333, 0.3333, 0.0709], ["C", 0.5, 0.6667, 0.0709], ["C", 0.5, 0.1667, 0.0709], ["C", 0.6667, 0.5, 0.0709], ["C", 0.8333, 0.8333, 0.0709], ["C", 0.6667, 1.0, 0.0709], ["C", 0.8333, 0.3333, 0.0709], ["C", 0.0, 0.6667, 0.0709], ["C", 0.0, 0.1667, 0.0709], ["Si", 0.1667, 0.5, 0.1136], ["Si", 0.3333, 0.8333, 0.1136], ["Si", 0.1667, 1.0, 0.1136], ["Si", 0.3333, 0.3333, 0.1136], ["Si", 0.5, 0.6667, 0.1136], ["Si", 0.5, 0.1667, 0.1136], ["Si", 0.6667, 0.5, 0.1136], ["Si", 0.8333, 0.8333, 0.1136], ["Si", 0.6667, 1.0, 0.1136], ["Si", 0.8333, 0.3333, 0.1136], ["Si", 0.0, 0.6667, 0.1136], ["Si", 0.0, 0.1667, 0.1136], ["C", 0.1667, 0.6667, 0.1278], ["C", 0.3333, 0.0, 0.1278], ["C", 0.1667, 0.1667, 0.1278], ["C", 0.3333, 0.5, 0.1278], ["C", 0.5, 0.8333, 0.1278], ["C", 0.5, 0.3333, 0.1278], ["C", 0.6667, 0.6667, 0.1278], ["C", 0.8333, 0.0, 0.1278], ["C", 0.6667, 0.1667, 0.1278], ["C", 0.8333, 0.5, 0.1278], ["C", 0.0, 0.8333, 0.1278], ["C", 0.0, 0.3333, 0.1278], ["Si", 0.1667, 0.6667, 0.1704], ["Si", 0.3333, 0.0, 0.1704], ["Si", 0.1667, 0.1667, 0.1704], ["Si", 0.3333, 0.5, 0.1704], ["Si", 0.5, 0.8333, 0.1704], ["Si", 0.5, 0.3333, 0.1704], ["Si", 0.6667, 0.6667, 0.1704], ["Si", 0.8333, 0.0, 0.1704], ["Si", 0.6667, 0.1667, 0.1704], ["Si", 0.8333, 0.5, 0.1704], ["Si", 0.0, 0.8333, 0.1704], ["Si", 0.0, 0.3333, 0.1704], ["C", 1.0, 0.5, 0.1845], ["C", 0.1667, 0.8333, 0.1845], ["C", 0.0, 0.0, 0.1845], ["C", 0.1667, 0.3333, 0.1845], ["C", 0.3333, 0.6667, 0.1845], ["C", 0.3333, 0.1667, 0.1845], ["C", 0.5, 0.5, 0.1845], ["C", 0.6667, 0.8333, 0.1845], ["C", 0.5, 1.0, 0.1845], ["C", 0.6667, 0.3333, 0.1845], ["C", 0.8333, 0.6667, 0.1845], ["C", 0.8333, 0.1667, 0.1845], ["Si", 1.0, 0.5, 0.2272], ["Si", 0.1667, 0.8333, 0.2272], ["Si", 0.0, 0.0, 0.2272], ["Si", 0.1667, 0.3333, 0.2272], ["Si", 0.3333, 0.6667, 0.2272], ["Si", 0.3333, 0.1667, 0.2272], ["Si", 0.5, 0.5, 0.2272], ["Si", 0.6667, 0.8333, 0.2272], ["Si", 0.5, 1.0, 0.2272], ["Si", 0.6667, 0.3333, 0.2272], ["Si", 0.8333, 0.6667, 0.2272], ["Si", 0.8333, 0.1667, 0.2272], ["C", 0.1667, 0.6667, 0.2415], ["C", 0.3333, 0.0, 0.2415], ["C", 0.1667, 0.1667, 0.2415], ["C", 0.3333, 0.5, 0.2415], ["C", 0.5, 0.8333, 0.2415], ["C", 0.5, 0.3333, 0.2415], ["C", 0.6667, 0.6667, 0.2415], ["C", 0.8333, 0.0, 0.2415], ["C", 0.6667, 0.1667, 0.2415], ["C", 0.8333, 0.5, 0.2415], ["C", 0.0, 0.8333, 0.2415], ["C", 0.0, 0.3333, 0.2415], ["H", 0.1667, 0.6667, 0.2656], ["H", 0.3333, 0.0, 0.2656], ["H", 0.1667, 0.1667, 0.2656], ["H", 0.3333, 0.5, 0.2656], ["H", 0.5, 0.8333, 0.2656], ["H", 0.5, 0.3333, 0.2656], ["H", 0.6667, 0.6667, 0.2656], ["H", 0.8333, 0.0, 0.2656], ["H", 0.6667, 0.1667, 0.2656], ["H", 0.8333, 0.5, 0.2656], ["H", 0.0, 0.8333, 0.2656], ["H", 0.0, 0.3333, 0.2656], ["O", 0.4826, 0.1115, 0.7086], ["O", 0.6588, 0.4809, 0.7788], ["Lu", 0.1363, 0.863, 0.8078], ["Lu", 0.7775, 0.6404, 0.7448], ["O", 0.0134, 0.4268, 0.7886], ["Lu", 0.061, 0.3342, 0.8781], ["Mg", 0.8449, 0.009, 0.9384], ["O", 0.7499, 0.5558, 0.838], ["O", 0.5099, 0.2641, 0.8606], ["O", 0.0355, 0.6679, 0.8391], ["O", 0.5041, 0.8188, 0.7065], ["Lu", 0.6384, 0.2117, 0.7467], ["O", 0.6946, 0.0129, 0.834], ["O", 0.999, 0.5006, 0.6551], ["O", 0.9376, 0.6753, 0.7111], ["O", 0.341, 0.673, 0.9631], ["O", 0.9912, 0.9862, 0.6544], ["O", 0.6309, 0.4817, 0.7113], ["O", 0.688, 0.8775, 0.9062], ["Lu", 0.8694, 0.5105, 0.8036], ["O", 0.7374, 0.7777, 0.78], ["O", 0.835, 0.6659, 0.9635], ["O", 0.3653, 0.6852, 0.9027], ["O", 0.6998, 0.0531, 0.7429], ["O", 0.0611, 0.5052, 0.9048], ["Lu", 0.5802, 0.6602, 0.6886], ["O", 0.8473, 0.3112, 0.8563], ["Lu", 0.0079, 0.3339, 0.7427], ["Lu", 0.3361, 0.0393, 0.8702], ["Lu", 0.2034, 0.6951, 0.8741], ["O", 0.1235, 0.9948, 0.7716], ["O", 0.2843, 0.0963, 0.8257], ["O", 0.1677, 0.834, 0.6566], ["Lu", 0.4189, 0.3934, 0.7519], ["Mg", 0.073, 0.6669, 0.7368], ["O", 0.9215, 0.0832, 0.7881], ["O", 0.1333, 0.8556, 0.8928], ["Mg", 0.9936, 0.8258, 0.6784], ["Lu", 0.2374, 0.486, 0.804], ["Lu", 0.9458, 0.99, 0.7441], ["O", 0.8342, 0.3714, 0.727], ["O", 0.1574, 0.8336, 0.9612], ["Mg", 0.9936, 0.6677, 0.9386], ["Lu", 0.9262, 0.752, 0.8649], ["O", 0.4936, 0.4876, 0.6561], ["Lu", 0.8771, 0.3283, 0.9373], ["Lu", 0.3581, 0.8766, 0.6834], ["O", 0.7001, 0.2613, 0.9081], ["O", 0.483, 0.9985, 0.9], ["Lu", 0.6737, 0.6462, 0.9325], ["Mg", 0.4878, 0.6436, 0.8746], ["Lu", 0.5084, 0.1662, 0.9353], ["Mg", 0.8025, 0.9042, 0.8166], ["Mg", 0.3323, 0.6761, 0.7346], ["Mg", 0.3911, 0.3374, 0.8822], ["Lu", 0.486, 0.2942, 0.6825], ["Lu", 0.2788, 0.0399, 0.7351], ["Lu", 0.4761, 0.8195, 0.8234], ["O", 0.3144, 0.2547, 0.7144], ["Lu", 0.5075, 0.2781, 0.8108], ["O", 0.0043, 0.516, 0.9637], ["Lu", 0.8334, 0.4852, 0.6847], ["O", 0.613, 0.7354, 0.8385], ["O", 0.6687, 0.8266, 0.9625], ["O", 0.7615, 0.8183, 0.7195], ["Mg", 0.1691, 0.9948, 0.9372], ["O", 0.3303, 0.1631, 0.9642], ["O", 0.0055, 0.0015, 0.96], ["O", 0.8424, 0.6186, 0.9053], ["O", 0.3105, 0.1594, 0.6546], ["O", 0.0852, 0.9759, 0.7106], ["O", 0.9667, 0.1564, 0.7142], ["Lu", 0.859, 0.217, 0.8138], ["O", 0.7027, 0.2667, 0.796], ["O", 0.5296, 0.0076, 0.6549], ["O", 0.2657, 0.8281, 0.7306], ["O", 0.5585, 0.5186, 0.8934], ["O", 0.4947, 0.4882, 0.961], ["O", 0.4981, 0.0036, 0.9641], ["O", 0.8237, 0.1483, 0.9645], ["O", 0.1666, 0.345, 0.6551], ["O", 0.6815, 0.3269, 0.9636], ["O", 0.3975, 0.7224, 0.7807], ["O", 0.9812, 0.6865, 0.7742], ["Mg", 0.3069, 0.3139, 0.9408], ["O", 0.4711, 0.5981, 0.7345], ["Lu", 0.144, 0.1593, 0.8035], ["Lu", 0.6053, 0.8287, 0.7516], ["O", 0.3138, 0.6125, 0.8448], ["O", 0.2522, 0.3792, 0.9023], ["O", 0.3214, 0.1626, 0.9091], ["O", 0.9076, 0.1697, 0.9062], ["O", 0.4107, 0.4196, 0.8068], ["Lu", 0.4982, 0.8437, 0.9336], ["Lu", 0.7056, 0.0827, 0.8811], ["Lu", 0.129, 0.163, 0.6826], ["O", 0.6718, 0.8384, 0.6563], ["O", 0.3303, 0.6746, 0.6567], ["O", 0.6667, 0.3334, 0.6546], ["O", 0.8292, 0.6606, 0.656], ["O", 0.3236, 0.8746, 0.8397], ["O", 0.1965, 0.3291, 0.767], ["Lu", 0.721, 0.4212, 0.8766], ["O", 0.4354, 0.1956, 0.7666], ["Mg", 0.6223, 0.5994, 0.8102], ["O", 0.0961, 0.2927, 0.8329], ["Lu", 0.7145, 0.019, 0.6871], ["Mg", 0.2296, 0.5256, 0.9321], ["Mg", 0.1625, 0.5051, 0.6747], ["O", 0.145, 0.5297, 0.7191], ["O", 0.8395, 0.1688, 0.6551], ["O", 0.1677, 0.3513, 0.962], ["O", 0.9849, 0.914, 0.8312]]}, "definitions": "The barrier for holes is the channel's valence edge less the insulator's, and that for electrons is the insulator's conduction edge less the channel's. By our own rule, the glass's valence edge passes over one filled level for every 20 anions, which in oxides usually puts it 0.2 to 0.7 eV under the highest, and with nitrogen can put it further. Its conduction edge passes over up to as many empty levels that are spread over fewer than ten atoms.", "run_times": ["r²SCAN and HSE06 on the channel's crystal (8 atoms): 8 s on 16 vCPUs (Intel Xeon).", "melt, quench and vibrations of the glass with PET-MAD, 6 runs (108 atoms): 1,909 to 2,036 s each on 4 vCPUs (AMD EPYC).", "r²SCAN relaxation of the glass in the DFT code, 6 runs (108 atoms): 130 to 658 s each on 16 vCPUs (AMD EPYC, Intel Xeon).", "levels of the glass in the DFT code, once with HSE06 and twice with dielectric-dependent PBE0, 6 runs (108 atoms): 650 to 868 s each on 16 vCPUs (AMD EPYC, Intel Xeon).", "melt and quench of the insulator on the channel with PET-MAD, 10 runs (281 atoms): 825 to 1,439 s each on 16 vCPUs (AMD EPYC, Intel Xeon).", "r²SCAN relaxation of the stack in the DFT code, 10 runs (377 atoms): 277 to 1,169 s each on 16 vCPUs (Intel Xeon)."]}